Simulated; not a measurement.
{"formula": "Fe3TiSb2(PO4)6", "space_group": "P1", "property": "Bader charges", "method": {"name": "r²SCAN+U (U = 2.5 eV on Fe and 1.4 eV on Ti), with Bader's analysis of the density", "program": "our DFT code", "known_error": "In our tests on over 100 crystals, our DFT code's and VASP's mean charges of an element differed by 0.01 e in the median, and by about 0.3 e at most, in perchlorates, where our DFT code's match a calculation with all the electrons."}, "notes": ["Sites are numbered by element in the order of the structure's list, and are given only where an element's atoms differ by 0.05 e or more.", "A Bader charge is not an oxidation state: in a salt it's usually smaller, and in an alloy it also counts how the atoms share the space.", "Our own script averages the atoms' charges, and gives any maximum of the density on a bond between two like atoms of a non-metal or metalloid to those atoms.", "The values leave out spin–orbit coupling.", "The remaining notes are on the crystal's structure and ground state.", "In our tests on oxides, the gap in r²SCAN with a U missed measured ones by 0.5 eV on average, and was about as often too wide as too narrow.", "r²SCAN+U can choose the wrong magnetic order, or give one to a crystal that really has none.", "With a U, an order of the d orbitals can distort a crystal far more than it really does."], "caution": "The crystal's structure or ground state is in some doubt; see the notes after the results.", "values": {"mean_charges_e": {"Fe": 1.89, "Ti": 2.52, "Sb": 2.11, "P": 3.89, "O": -1.49}, "charges_of_unlike_sites_e": {"Fe1": 1.62, "Fe2": 2.01, "Fe3": 2.05, "O1": -1.54, "O2": -1.46, "O3": -1.48, "O4": -1.53, "O5": -1.54, "O6": -1.47, "O7": -1.46, "O8": -1.48, "O9": -1.48, "O10": -1.46, "O11": -1.47, "O12": -1.49, "O13": -1.48, "O14": -1.46, "O15": -1.48, "O16": -1.49, "O17": -1.48, "O18": -1.52, "O19": -1.47, "O20": -1.54, "O21": -1.49, "O22": -1.52, "O23": -1.47, "O24": -1.48}, "mean_basin_volumes_Å3": {"Fe": 8.5, "Ti": 6.7, "Sb": 20.0, "P": 2.9, "O": 15.8}}, "structure": {"cell": {"a": 8.606, "b": 8.608, "c": 8.895, "alpha": 61.13, "beta": 61.55, "gamma": 60.01}, "sites": [["Fe", "1a", 0, 0, 0], ["Fe", "1a", 0.1929, 0.198, 0.4129], ["Fe", "1a", 0.7012, 0.7011, 0.8985], ["Ti", "1a", 0.4992, 0.5012, 0.4983], ["Sb", "1a", 0.3283, 0.3375, 0.9988], ["Sb", "1a", 0.8405, 0.8423, 0.4776], ["P", "1a", 0.104, 0.4032, 0.6872], ["P", "1a", 0.3211, 0.8962, 0.1817], ["P", "1a", 0.4036, 0.8091, 0.6832], ["P", "1a", 0.598, 0.32, 0.1882], ["P", "1a", 0.8081, 0.1045, 0.6872], ["P", "1a", 0.8918, 0.6, 0.1887], ["O", "1a", 0.0795, 0.2456, 0.8619], ["O", "1a", 0.091, 0.4326, 0.193], ["O", "1a", 0.1386, 0.3677, 0.5196], ["O", "1a", 0.141, 0.8995, 0.1885], ["O", "1a", 0.2486, 0.8189, 0.8577], ["O", "1a", 0.26, 0.4652, 0.6557], ["O", "1a", 0.2831, 0.095, 0.188], ["O", "1a", 0.3672, 0.9762, 0.5146], ["O", "1a", 0.3779, 0.7476, 0.3489], ["O", "1a", 0.4311, 0.2871, 0.1882], ["O", "1a", 0.4637, 0.6223, 0.6537], ["O", "1a", 0.4828, 0.8787, 0.0076], ["O", "1a", 0.5195, 0.3764, 0.3556], ["O", "1a", 0.5887, 0.8067, 0.6848], ["O", "1a", 0.6204, 0.2624, 0.6606], ["O", "1a", 0.6339, 0.4811, 0.0137], ["O", "1a", 0.7452, 0.5204, 0.3502], ["O", "1a", 0.7646, 0.1368, 0.2012], ["O", "1a", 0.8033, 0.9214, 0.6905], ["O", "1a", 0.8244, 0.0744, 0.8606], ["O", "1a", 0.8771, 0.6374, 0.0095], ["O", "1a", 0.8927, 0.766, 0.2052], ["O", "1a", 0.919, 0.5866, 0.6904], ["O", "1a", 0.9729, 0.1413, 0.5179]], "relaxed_in": "r²SCAN+U (U = 2.5 eV on Fe and 1.4 eV on Ti)", "starting_structure": "a calculated one from the Materials Project"}, "ground_state": {"method": "r²SCAN+U", "program": "our DFT code", "energy_above_hull_meV_per_atom": 52, "magnetic_order": "ferrimagnetic"}, "notes_on_the_results": {"notes": ["The remaining notes are on the crystal's structure and ground state.", "The crystal's relaxation began in space group R3 with 36 atoms in the primitive cell, and didn't keep that symmetry."]}, "run_times": {"this_property": ["Our DFT code, r²SCAN+U single point with Bader charges (36 atoms, 108 k-points, spin-polarised): 3.5 min on 16 vCPUs (AMD EPYC)."]}}